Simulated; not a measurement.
{"formula": "K3PaU2O9", "space_group": "P-3m1", "property": "magnetic ordering temperature, exchange couplings and magnons", "method": {"name": "r²SCAN fit to collinear orders' energies, with a classical Monte Carlo", "program": "The DFT code and UppASD 6.0.2", "known_error": "Our tests had too few crystals with such spins to give its error."}, "notes": ["The couplings are from the energies of collinear orders, with the relaxed crystal held. 13 runs were made, in cells of up to 30 atoms. The k-meshes have 18 to 36 points.", "The Curie–Weiss temperature is much rougher than an ordering temperature, and can have the wrong sign where couplings compete.", "With the same couplings, quantum spins S would have mean-field and Curie–Weiss temperatures (S + 1)/S times as large as these classical ones.", "The remaining notes are on the crystal's structure and ground state.", "Few compounds of Pa have been made, so a missing competing phase is likelier than usual.", "A partly filled 5f shell has several states in r²SCAN, and a calculation can end in one that is up to 0.1 eV per atom above the lowest, with another gap and another ranking of the magnetic orders.", "The ground state's moments on uranium are the spins alone, without the orbital moments that spin–orbit coupling brings. The real moments on uranium, and their order, may be quite different, or they may vanish.", "r²SCAN puts the filled 5f levels of uranium too high and the empty ones too low, so the real gap may be much wider than r²SCAN's, as it was by 1.5 to 2 eV in our tests of three dioxides.", "With spin–orbit coupling a gap in r²SCAN is usually too narrow, so it needn't be nearer the real one than the gap without.", "r²SCAN can choose the wrong magnetic order, or give one to a crystal that really has none."], "values": {"neel_temperature_K": null}, "structure": {"cell": {"a": 6.111, "c": 7.485}, "sites": [["K", "1a", 0, 0, 0], ["K", "2d", "1/3", "2/3", 0.3314], ["Pa", "1b", 0, 0, 0.5], ["U", "2d", "1/3", "2/3", 0.8346], ["O", "3e", 0.5, 0, 0], ["O", "6i", 0.1676, 0.8324, 0.6681]], "relaxed_in": "r²SCAN", "starting_structure": "a calculated one from the Alexandria database"}, "ground_state": {"method": "r²SCAN", "program": "dft", "energy_above_hull_meV_per_atom": 0, "magnetic_order": "antiferromagnetic"}, "notes_on_the_results": {"notes": ["Because of the f moments of U, none of the figures below is given as a value.", "They are fitted to E = −Σ J e·e over pairs of unit vectors, so a positive J favours parallel spins. There are 6 couplings, out to 8.7 Å, which take in those of longer bonds. Of the couplings, 2 are too small to tell from none, and taken as none. The fit misses the energies by 0.00 meV per spin, where those energies span 7.8 meV per spin. The spins are U 1.0 μB, by the orders' net moments. Spin–orbit coupling is left out, and the functional describes the f moments of U badly, so what follows may be far from the truth.", "The chief couplings in meV, each with the first atom's number of such neighbours and how their spins lie: U–U −2.55 (3 at 4.31 Å, opposed), 0.00 (5 at 7.48 Å, 60% opposed), −0.04 (3 at 8.65 Å, opposed).", "All of one atom's couplings add up to: U +7.76 meV. In such a sum each counts as positive where it favours this order. In the model, parallel spins lie 7.8 meV per spin above this order, with the structure held.", "In the model this order is stable against every small turn, so no spiral, canting or other order lies lower.", "In a classical Monte Carlo (UppASD) it orders at 14 K, against 30 K in mean field. The Curie–Weiss temperature is −30 K for these classical spins.", "Magnons, by UppASD's linear spin-wave theory without anisotropy: their band is 16 meV wide, and long waves travel at 6.0 km/s in the fastest direction and 2.0 in the slowest."]}, "run_times": {"this_property": ["r²SCAN single point, 2 runs (15 atoms, 36 k-points, spin-polarised): 13 to 15 s each on 4 vCPUs (Intel Xeon).", "r²SCAN single point, 11 runs (30 atoms, spin-polarised): from 6 s (24 k-points) to 26 s (36 k-points) on 16 vCPUs, summing to 2.2 min.", "UppASD, classical Heisenberg Monte Carlo temperature scan with the model's ground state and spin waves (2 spins and 11 couplings per cell, supercells of some thousands of spins): 18 s on 16 vCPUs (AMD EPYC).", "Together these used 41 vCPU-minutes."]}}